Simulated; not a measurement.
{"formula": "UOsB4", "space_group": "Cmmm", "property": "Bader charges", "method": {"name": "r²SCAN, with Bader's analysis of the density", "program": "our DFT code", "known_error": "In our tests on over 100 crystals, our DFT code's and VASP's mean charges of an element differed by 0.01 e in the median, and by about 0.3 e at most, in perchlorates, where our DFT code's match a calculation with all the electrons."}, "notes": ["A Bader charge is not an oxidation state: in a salt it's usually smaller, and in an alloy it also counts how the atoms share the space.", "Our own script averages the atoms' charges, and gives any maximum of the density on a bond between two like atoms of a non-metal or metalloid to those atoms.", "Electrons between the atoms, as in an electride, count as an atom's unless the density has a maximum there.", "The values leave out spin–orbit coupling.", "The remaining notes are on the crystal's structure and ground state.", "A partly filled 5f shell has several states in r²SCAN, and a calculation can end in one that is up to 0.1 eV per atom above the lowest, with another gap and another ranking of the magnetic orders. In our tests, r²SCAN's volumes for metals with moments on uranium ran from 4% too small to 7% too large.", "DFT can miss strong correlation in the 5f bands of uranium, so the real states at the Fermi level may be quite different.", "r²SCAN can give a metal moments that are too large, or that the real one lacks, and can choose the wrong order."], "caution": "The crystal's structure or ground state is in some doubt; see the notes after the results.", "structure": {"cell": {"a": 7.351, "b": 9.446, "c": 3.55}, "sites": [["U", "4i", 0, 0.2004, 0], ["Os", "4g", 0.3104, 0, 0], ["B", "4h", 0.1213, 0, 0.5], ["B", "4j", 0, 0.4078, 0.5], ["B", "8q", 0.2227, 0.3411, 0.5]], "relaxed_in": "r²SCAN", "starting_structure": "a calculated one from the Materials Project"}, "values": {"mean_charges_e": {"U": 1.73, "Os": -0.09, "B": -0.41}, "mean_basin_volumes_Å3": {"U": 16.4, "Os": 14.6, "B": 7.6}}, "ground_state": {"method": "r²SCAN", "program": "our DFT code", "energy_above_hull_meV_per_atom": 0, "magnetic_order": "antiferromagnetic"}, "notes_on_the_results": {"notes": ["The remaining notes are on the crystal's structure and ground state.", "The ground state's moments on uranium are the spins alone, without the orbital moments that spin–orbit coupling brings. The real moments on uranium, and their order, may be quite different, and in many such metals they vanish.", "In its magnetic order, a distortion shifts atoms by up to 0.01 Å, which is averaged out in the structure that is given."]}, "run_times": {"this_property": ["Our DFT code, r²SCAN single point with Bader charges (24 atoms, 432 k-points, spin-polarised): 2.7 min on 16 vCPUs (AMD EPYC)."]}}